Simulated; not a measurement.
{"formula": "Ca2MgBi2", "space_group": "Ibam", "property": "electric field gradients and quadrupole couplings", "method": {"name": "r²SCAN+rVV10", "program": "dft", "known_error": "In our tests on 74 crystals, 83 quadrupole couplings of various elements lay typically 10% from the measured ones, and within 25% four times in five, though small ones can be far off."}, "notes": ["The gradients are for atoms at rest. Vzz is the tensor's principal value of largest size. A coupling is the size of eQVzz/h, for the isotope's tabulated quadrupole moment Q (Stone, IAEA, INDC(NDS)-0833, 2021, and for Bi arXiv:2503.19488). The gradients are calculated with harder PAW data than usual, which can change the gradients at elements other than Bi by about a tenth.", "Spin–orbit coupling is left out, which can move the gradients at and beside Bi. In our tests it moved some heavy elements' by next to nothing, and Bi's in Bi₂Se₃ by over half.", "The remaining notes are on the crystal's structure and ground state.", "The ground state's two gaps alone don't show whether spin–orbit coupling has inverted the bands.", "Without spin–orbit coupling, the gap in r²SCAN+rVV10 of a compound of Pb, Bi or Po can be far wider than the real one, as it is in PbTe and Bi₂Te₃.", "With spin–orbit coupling a gap in r²SCAN+rVV10 is usually too narrow, unless the bands are inverted, so it needn't be nearer the real one than the gap without."], "values": {"sites": {"Ca": {"Vzz_1e21_V_per_m2": 1.45, "asymmetry": 0.71, "isotope": "43Ca", "quadrupole_coupling_size_MHz": 1.44, "highest_NQR_line_MHz": 0.291}, "Mg": {"Vzz_1e21_V_per_m2": 0.53, "asymmetry": 0.7, "isotope": "25Mg", "quadrupole_coupling_size_MHz": 2.57, "highest_NQR_line_MHz": 0.713}, "Bi": {"Vzz_1e21_V_per_m2": 19.5, "asymmetry": 0.53, "Vzz_axis": "at 36° to its shortest bond (to Mg)", "isotope": "209Bi", "quadrupole_coupling_size_MHz": 199, "highest_NQR_line_MHz": 32.3}}}, "structure": {"cell": {"a": 7.472, "b": 12.992, "c": 6.551}, "sites": [["Ca", "8j", 0.1703, 0.3643, 0], ["Mg", "4a", 0, 0, 0.25], ["Bi", "8j", 0.2403, 0.1213, 0]], "relaxed_in": "r²SCAN+rVV10", "starting_structure": "a calculated one from the Alexandria database"}, "ground_state": {"method": "r²SCAN+rVV10", "program": "dft", "energy_above_hull_meV_per_atom": 51, "magnetic_order": "none"}, "notes_on_the_results": {"notes": ["By Löwdin's projections, Bi's p orbital along the axis of Vzz holds 1.47 electrons, and the two across it 1.51 each on average. These counts move charge from anions to cations, so they compare only between sites with like neighbours, and to about 0.03 electron. In our tests an imbalance of under 0.2 electron followed the gradient poorly.", "The remaining notes are on the crystal's structure and ground state.", "The crystal lies 51 meV per atom above another structure of this formula, one from OQMD in space group Cmc2_1."]}, "run_times": {"this_property": ["r²SCAN+rVV10 single point with electric field gradients (10 atoms, 135 k-points, 800 eV cutoff): 36 s on 4 vCPUs (AMD EPYC).", "r²SCAN+rVV10 single point (10 atoms, 135 k-points): 18 s on 4 vCPUs (AMD EPYC).", "Together these used 3.6 vCPU-minutes."]}}